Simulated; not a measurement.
{"formula": "V3Te4", "space_group": "C2/m", "property": "vacancy", "of": {"defect": "V vacancy", "site": ["V", "2a", 0, 0, 0], "charge": 0}, "method": {"name": "r²SCAN supercell, relaxed in a fixed cell", "program": "dft", "known_error": "In 25 pure metals the vacancy's energy was 0.3 eV from the measured one on average and up to 1.1 eV off; no alloy or metallic compound was checked, and of magnetic compounds only two oxides, whose O vacancies were 0.3 and 0.9 eV too high."}, "notes": ["It is in a ferromagnetic supercell of 56 atoms that repeats every 10.6 Å.", "In the compound the chemical potential of V is at most its element's, and wherever it is lower, the vacancy costs less by as much.", "An element's sites are numbered in the order in which the structure lists them.", "The values leave out spin–orbit coupling.", "The remaining notes are on the crystal's structure and ground state.", "r²SCAN can give a metal moments that are too large, or that the real one lacks, and can choose the wrong order.", "r²SCAN's large moments on V made several metals' volumes over 5% too large in our tests."], "caution": "The crystal's structure or ground state is in some doubt; see the notes after the results.", "structure": {"cell": {"a": 14.035, "b": 3.998, "c": 6.931, "beta": 118.02}, "sites": [["V", "2a", 0, 0, 0], ["V", "4i", 0.2571, 0, 0.2873], ["Te", "4i", 0.1134, 0, 0.4518], ["Te", "4i", 0.3647, 0, 0.0253]], "relaxed_in": "r²SCAN", "starting_structure": "a measured one from the Crystallography Open Database"}, "values": {"formation_energy_with_its_atom_put_in_its_element_eV": 1.06, "the_same_with_no_atom_moved_eV": 1.31, "element_as": "bcc V (space group Im-3m)", "change_of_net_moment_muB": -4.9}, "ground_state": {"method": "r²SCAN", "program": "dft", "energy_above_hull_meV_per_atom": 0, "magnetic_order": "ferromagnetic", "kind_of_order_is_decided_in_this_method": false}, "notes_on_the_results": {"notes": ["Of the sites that DFT relaxed, the cheapest is V1.", "Relaxing moves the nearest atoms: 6 Te by between 0.06 Å inwards and 0.06 Å outwards; 2 V by 0.03 Å inwards on average.", "A learned potential (PET-OMat) gave DFT its first guesses, and found no other low minimum by pushing the atoms around this vacancy. Also relaxed: V2, 0.43 eV higher (its largest move is Te's 0.16 Å).", "The remaining notes are on the crystal's structure and ground state.", "Its volume ends 10% larger and its cell's b ends 8% longer than in the measured structure from which it began, which is beyond the usual error.", "Learned potentials relaxed some other structures of this formula and put them higher, and DFT didn't calculate them, so one may still be lower.", "The magnetic order is undecided, since the lowest states are too close to rank with confidence."]}, "run_times": {"this_property": ["The learned potential PET-OMat, relaxations of a supercell with a vacancy (55 atoms, 2 defect positions): 30 s on 16 vCPUs (Intel Xeon).", "r²SCAN relaxation in a fixed cell, 3 runs (18 k-points, spin-polarised): from 1.7 min (56 atoms, 5 steps) to 3.2 min (55 atoms, 5 steps) on 16 vCPUs (AMD EPYC), summing to 6.8 min.", "r²SCAN single point, 4 runs (spin-polarised): from 59 s (55 atoms, 18 k-points) to 3.4 min (55 atoms, 135 k-points) on 16 vCPUs (AMD EPYC), summing to 7.3 min.", "r²SCAN single point (7 atoms, 144 k-points, spin-polarised): 21 s on 4 vCPUs (AMD EPYC).", "Together these used 3.9 vCPU-hours.", "Its runs, timed or not, include those on the perfect crystal, but not any shared ones behind its element's energy."]}}